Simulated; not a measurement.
{"formula": "Ba3FeTa2O9", "space_group": "C2/m", "property": "altermagnetism and spin splitting", "method": {"name": "r²SCAN+U (U = 2.5 eV on Fe)", "program": "dft", "known_error": "Its classing of a given order agreed with a second analysis for all 137 antiferromagnets in our tests, so it is as sure as the calculated order and structure."}, "notes": ["These values belong to the calculated collinear order, which may well not be the real one, and another order would have others.", "The values leave out spin–orbit coupling.", "The remaining notes are on the crystal's structure and ground state.", "In our tests on oxides, the gap in r²SCAN with a U missed measured ones by 0.5 eV on average, and was about as often too wide as too narrow.", "r²SCAN+U can choose the wrong magnetic order, or give one to a crystal that really has none.", "With a U, an order of the d orbitals can distort a crystal far more than it really does."], "caution": "The crystal's structure or ground state is in some doubt; see the notes after the results.", "values": {"is_altermagnet": false, "largest_spin_moment_within_a_sphere_μB": 3.51}, "structure": {"cell": {"a": 10.09, "b": 5.759, "c": 7.159, "beta": 90.31}, "sites": [["Ba", "2a", 0, 0, 0], ["Ba", "4i", 0.3346, 0, 0.6615], ["Fe", "2c", 0, 0, 0.5], ["Ta", "4i", 0.3334, 0, 0.174], ["O", "2b", 0, 0.5, 0], ["O", "4e", 0.25, 0.25, 0], ["O", "4i", 0.1751, 0, 0.3213], ["O", "8j", 0.0858, 0.2572, 0.6786]], "relaxed_in": "r²SCAN+U (U = 2.5 eV on Fe)", "starting_structure": "a calculated one, made by putting other elements into a structure from the Materials Project or the Crystallography Open Database and relaxing it with the learned potential PET-OMat"}, "ground_state": {"method": "r²SCAN+U", "program": "dft", "energy_above_hull_meV_per_atom": 0, "magnetic_order": "antiferromagnetic"}, "notes_on_the_results": {"notes": ["In the calculated order, spins are opposed in all of the Fe–Fe pairs at 5.76 Å and in half at 5.81 Å. The real crystal's pattern can be another.", "It isn't an altermagnet, since a translation takes one spin's atoms to the other's, which makes the two spins' bands the same at every k-point. None of the orders that were searched is one.", "The remaining notes are on the crystal's structure and ground state.", "The crystal's structure is within 0.1 Å of space group P-3m1.", "The crystal's relaxation began in space group P-3m1 with 15 atoms in the primitive cell, and didn't keep that symmetry.", "The lowest calculated mixture of competing phases rests on the fitted energy of Fe, with which that metal's compounds are usually off by 0.1 eV for each of its atoms, and seldom by over 0.3. Alloys and other metal-rich compounds of Fe are left out in r²SCAN+U, and one of them might lower the mixture."]}}